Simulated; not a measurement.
{"material": "amorphous Si₅₈H₁₇N₁₅O₁₀ at 2.235 g/cm³", "nominal_atomic_percent": {"H": 17.0, "N": 15.0, "O": 10.0, "Si": 58.0}, "how_its_cells_were_made": "Learned potentials (NEPs) cooled 6 melts of about 113 atoms (starting temperature 3000 to 3400 K) at 6.6 to 7.5 K/ps, at the stated density. Of several coolings of each, the amorphous one of lowest energy was annealed by the learned potential PET-MAD. The amorphous ones were 6 from NEP89. VASP, in r²SCAN+rVV10 without spin, then relaxed each glass's atoms at 0 K. Springs hindered gas molecules from forming while it was hot, and O from bonding to C or H. The density is an input. So fast a quench leaves far more dangling bonds than a real film has, and the composition may really crystallise or unmix.", "cells": 6, "density": {"method": "It's an input.", "g_per_cm3": 2.23}, "pressure": {"method": "The static pressure at that density, in r²SCAN+rVV10 by our DFT code.", "known_error": "It was within 1.5 GPa of VASP's in 19 films. It depends on the quench, and isn't a prediction of a deposited film's stress.", "gpa": 0.3}, "thermal_conductivity": {"method": "Calculated by the harmonic theory of Allen and Feldman, in r²SCAN+rVV10 without spin, by our plane-wave PAW DFT code. That relaxed each cell's atoms again at its volume, to 0.003 eV/Å, and found its force constants by perturbation theory, at 500 eV and the k-point (¼, ¼, ¼). They were interpolated to 4×4×4 wavevectors. The long-ranged forces of the Born charges are left out in every cell, and the levels there are smeared by 0.05 eV. A mode's diffusivity sums its couplings to the others by the heat flux, and we gave that sum's delta function a Gaussian's standard deviation of 1.2 to 1.3 meV, which is four spacings of the lower half of the modes. The modes have Bose–Einstein statistics, and the structure is frozen at every temperature. Anharmonicity, the long free paths of sound waves, any electrons' heat and a film's interfaces are left out.", "known_error": "It failed its check, and can read far too low. For 17 films of silicon nitride, silicon and carbon at room temperature, it gave a median 0.7 of the measured value, and 0.4 to 1.0 for eight in ten. It told them apart no better than one constant does. Hydrogenated silicon came out at a third of the measured value, and a bulk diamond-like carbon at under a tenth. Three carbon films read 0.8 to 1.5 at room temperature, and 0.4 to 0.9 at 100 K.", "numerical_tests": "In tests on ten networks' cells, more k-points moved the value at 300 K by 1% or less, and the Born charges' forces by up to 3%. Twice the atoms raised silicon's by 11%. VASP's force constants, with our own sum, agreed within about 1% in one cell.", "cautions": ["Some of these results are doubtful; see the notes after them."], "at_300_k_w_per_m_k": 0.629, "its_standard_error_over_the_cells": 0.01, "by_cell_at_300_k_w_per_m_k": {"1": 0.628, "2": 0.584, "3": 0.612, "4": 0.621, "5": 0.65, "6": 0.676}, "thermal_diffusivity_at_300_k_mm2_per_s": 0.36, "by_temperature_w_per_m_k": {"100 K": 0.356, "150 K": 0.478, "200 K": 0.552, "250 K": 0.598, "300 K": 0.629, "400 K": 0.664, "500 K": 0.684, "600 K": 0.695}, "notes_on_the_results": {"cautions": ["In cell 5, some interpolated modes away from Γ are imaginary, and are left out.", "In cells 4 and 5, halving or doubling the Gaussian changes the value at 100 K by 10 to 11%.", "Cell 2: Its response to a field was very uneven, or off by over 10% by the program's estimate, so it was run again without the field.", "Cell 4: Its response to a field was very uneven, or off by over 10% by the program's estimate, so it was run again without the field."]}}, "minimum_thermal_conductivity": {"method": "Cahill and Pohl's formula, for comparison, with the speeds of sound from Voigt's averages of VASP's r²SCAN+rVV10 elastic constants. For those a learned potential proposed how the ions follow a strain.", "known_error": "For 17 films, the value at 300 K was a median 0.75 of the measured one, and 0.55 to 1.5 for eight in ten. It told them apart no better than one constant does.", "longitudinal_and_transverse_speeds_km_per_s": [7.0, 4.07], "at_300_k_w_per_m_k": 1.1, "at_high_temperature_w_per_m_k": 1.4}, "thermodynamics": {"method": "Our harmonic sums over the same r²SCAN+rVV10 modes of our DFT code, at constant volume.", "known_error": "They weren't checked against measurements. They leave out anharmonicity, expansion, the glass transition and the configurational entropy.", "heat_capacity_j_per_g_k": {"100 K": 0.277, "150 K": 0.445, "200 K": 0.584, "250 K": 0.694, "300 K": 0.781, "400 K": 0.904, "500 K": 0.983, "600 K": 1.04}, "vibrational_entropy_at_300_k_j_per_k_and_mole_of_atoms": 14.7, "zero_point_energy_mev_per_atom": 107.0}, "vibrations": {"method": "Our sums over the same harmonic r²SCAN+rVV10 modes and Allen–Feldman diffusivities of our DFT code, with the cells pooled. A participation ratio is 1 where all atoms share a mode's energy equally.", "known_error": "They weren't checked against measurements. In four cells of various glasses, VASP's wavenumbers agreed within about 5 cm⁻¹ (root mean square). So small a cell describes the lowest band poorly, and overstates a localised mode's participation ratio.", "columns": ["per cent of the modes", "their mean diffusivity in mm²/s", "per cent of the conductivity at 300 K", "their mean participation ratio at Γ"], "by_wavenumber_per_cm": {"0 to 200": [19.5, 0.666, 55.2, 0.4], "200 to 400": [25.7, 0.365, 34.9, 0.4], "400 to 600": [22.3, 0.126, 8.4, 0.24], "600 to 800": [11.0, 0.04, 0.8, 0.09], "800 to 1000": [11.2, 0.042, 0.6, 0.09], "1000 to 1200": [4.4, 0.026, 0.1, 0.05], "1200 to 1400": [0.2, 0.0, 0.0, 0.02], "1400 to 1600": [0.2, 0.0, 0.0, 0.02], "1800 to 2000": [0.1, 0.0, 0.0, 0.01], "2000 to 2200": [2.8, 0.001, 0.0, 0.01], "2200 to 2400": [1.7, 0.001, 0.0, 0.01], "3200 to 3400": [0.2, 0.0, 0.0, 0.01], "3400 to 3600": [0.5, 0.0, 0.0, 0.01]}}, "run_times": ["r²SCAN+rVV10 relaxation, perturbation theory and Allen–Feldman sums in our DFT code, 6 runs (112 to 114 atoms): 682 to 845 s each on 16 vCPUs (AMD EPYC).", "r²SCAN+rVV10 relaxation, perturbation theory with a field and Allen–Feldman sums in our DFT code, 2 runs (112 atoms): 1,014 to 1,185 s each on 16 vCPUs (AMD EPYC)."]}